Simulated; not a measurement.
{"formula": "LiMgBeH5", "space_group": "C2/c", "property": "spin–orbit splittings at the band edges", "method": {"name": "r²SCAN with spin–orbit coupling", "program": "dft", "known_error": "In our tests on 11 semiconductors with no atom heavier than tellurium, r²SCAN's split-off energies were typically 5% under the measured ones (in Carrier and Wei, arXiv:cond-mat/0403409), while its gaps are usually too narrow, and its spin splittings have had only one test against measurement (Sakano et al., arXiv:1205.3005)."}, "notes": ["The bands, and so the gap, were made self-consistent with spin–orbit coupling, with no atom moved.", "The crystal has an inversion, which with time reversal keeps every level twofold, so no band's spins are split.", "Coordinates of k are in the reciprocal axes of the conventional cell.", "The remaining notes are on the crystal's structure and ground state.", "The gap in r²SCAN is typically 20 to 30% too narrow, by our tests."], "structure": {"cell": {"a": 6.361, "b": 7.64, "c": 6.585, "beta": 114.79}, "sites": [["Li", "4e", 0, 0.3359, 0.25], ["Mg", "4a", 0, 0, 0], ["Be", "4e", 0, 0.6661, 0.25], ["H", "4e", 0, 0.1014, 0.25], ["H", "8f", 0.102, 0.2303, 0.6318], ["H", "8f", 0.1683, 0.4524, 0.9032]], "relaxed_in": "r²SCAN", "starting_structure": "a calculated one from the Alexandria database"}, "values": {"r²SCAN_gap_without_the_coupling_eV": 4.36, "r²SCAN_gap_with_the_coupling_eV": 4.36, "valence_top_at": "near k = (0.5, 0, −0.29)", "conduction_bottom_at": "Γ", "valence_spin_splitting_meV": 0, "valence_spin_splitting_coefficient_α_eV_Å": 0, "conduction_spin_splitting_meV": 0, "conduction_spin_splitting_coefficient_α_eV_Å": 0}, "ground_state": {"method": "r²SCAN", "program": "dft", "energy_above_hull_meV_per_atom": 16, "magnetic_order": "none"}, "notes_on_the_results": {"notes": ["Without the coupling, neither edge is a threefold level that lies clear of the other bands, so no split-off energy is given."]}, "run_times": {"this_property": ["r²SCAN+SOC single point with band energies (16 atoms, 84 k-points, with a search for the band edges over many further k-points): 9 s on 16 vCPUs (Intel Xeon)."]}}